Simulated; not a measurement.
{"formula": "NaCeIn4S8", "space_group": "R3m", "property": "relaxed structure and formation energy", "method": {"name": "r²SCAN+rVV10", "program": "dft", "known_error": "On compounds with a large volume per atom in our tests, it missed measured formation enthalpies by 0.06 eV per atom and volumes by 1.7% on average. Its competing phases and elements may have used any of our builds. Put on one zero, their energies agreed within 0.13 meV per atom in nine of ten, but about one magnetic run in fifty ended in another state."}, "notes": ["A learned potential took the relaxation's first steps, and DFT finished it. No distortion of lower symmetry was looked for, except any that an order of spins or orbitals brings, so the crystal may be unstable against one.", "The hull is built from a list of measured and predicted phases of these elements, in the same method. Most of those were relaxed by a learned potential and then loosely by DFT, which in a few left the potential's cell as it was.", "The states at the Fermi level are averaged over about 0.1 eV.", "A label such as In1 counts that element's sites, in the structure's order.", "The formation energy is relative to bcc Na, fcc Ce, fcc In and orthorhombic S₈.", "Our list of phases has no other structure of this formula, so none was compared.", "r²SCAN leaves the 4f electron of trivalent Ce at the Fermi level, which can make an insulator a metal. A partly filled 4f shell has several states in r²SCAN, and a calculation can end in one that is up to 0.1 eV per atom above the lowest.", "r²SCAN+rVV10 can give a metal moments that are too large, or that the real one lacks, and can choose the wrong order.", "The moment on Ce is the spin alone, without the orbital moment, which opposes the spin and is usually larger."], "caution": "Some of these results are doubtful; see the notes after them.", "structure": {"cell": {"a": 7.78, "c": 19.636}, "sites": [["Na", "3a", 0, 0, 0], ["Ce", "3a", 0, 0, 0.3624], ["In", "3a", 0, 0, 0.7452], ["In", "9b", 0.1594, 0.8406, 0.2046], ["S", "3a", 0, 0, 0.1319], ["S", "3a", 0, 0, 0.6094], ["S", "9b", 0.1597, 0.8403, 0.4592], ["S", "9b", 0.1727, 0.8273, 0.9423]], "relaxed_in": "r²SCAN+rVV10", "before_relaxation": {"source": "a calculated one from the Alexandria database", "space_group": "R3m", "cell": {"a": 7.903, "c": 19.814}, "sites": [["Na", "3a", 0, 0, 0], ["Ce", "3a", 0, 0, 0.3658], ["In", "3a", 0, 0, 0.7448], ["In", "9b", 0.1596, 0.8404, 0.206], ["S", "3a", 0, 0, 0.1343], ["S", "3a", 0, 0, 0.6077], ["S", "9b", 0.1589, 0.8411, 0.4603], ["S", "9b", 0.1764, 0.8236, 0.9461]]}}, "values": {"formation_energy_eV_per_atom": -1.082, "energy_above_hull_meV_per_atom": 90, "cohesive_energy_eV_per_atom": 3.99, "band_gap_eV": 0.0, "states_at_fermi_level_per_eV_per_atom": 0.25, "unenhanced_sommerfeld_coefficient_mJ_per_K2_per_mol_of_atoms": 0.59, "density_g_per_cm3": 4.25, "volume_Å3_per_atom": 24.51, "magnetic_order": "antiferromagnetic", "kind_of_order_is_decided_in_this_method": false, "net_moment_μB_per_formula_unit": 0.0, "dimensions_of_bonding": 3, "is_polar": true, "nearest_neighbours_Å": {"In–S": 2.52, "Na–S": 2.59, "Ce–S": 2.76}, "neighbours": {"Na": "4 S at 2.59 Å [NaS₄ tetrahedron, angles 102 to 116°]", "Ce": "6 S (3 at 2.76 and 3 at 2.87 Å) [CeS₆ octahedron, angles 81 to 97°]", "In1": "4 S (3 at 2.52 and 1 at 2.67 Å) [InS₄ tetrahedron]", "In2": "6 S (2 at 2.57, 1 at 2.58 and 3 at 2.73 Å) [InS₆ octahedron, angles 84 to 94°]", "S1": "3 In at 2.58 Å and 1 Na at 2.59 Å", "S2": "4 In (1 at 2.67 and 3 at 2.73 Å)", "S3": "3 In (1 at 2.52 and 2 at 2.73 Å) and 1 Ce at 2.87 Å", "S4": "2 In at 2.57 Å, 1 Na at 2.59 Å and 1 Ce at 2.76 Å"}, "shortest_distances_of_other_pairs_Å": {"In–In": 3.72, "Ce–In": 3.77}, "lowest_mixture_of_other_formulas": [{"formula": "NaIn3S5", "space_group": "Pbam", "share_of_atoms": 0.643, "formation_energy_eV_per_atom": -0.932, "structure_is_from": "the Materials Project"}, {"formula": "Ce3InS6", "space_group": "Pnnm", "share_of_atoms": 0.238, "formation_energy_eV_per_atom": -2.023, "structure_is_by_analogy": true}, {"formula": "In2S3", "space_group": "I4_1/amd", "share_of_atoms": 0.119, "formation_energy_eV_per_atom": -0.772, "structure_is_from": "the Materials Project"}], "energy_above_that_mixture_meV_per_atom": 90}, "notes_on_the_results": {"notes": ["Through its 4 S, Na shares corners with 3 Ce and 9 In. Through its 6 S, Ce shares edges with 6 In, and corners with 3 Na and 3 In. Through its 4 S, In1 shares corners with 3 Ce and 9 In (In–S–In 121 to 123°). Through its 6 S, In2 shares edges with 2 Ce and 4 In, and corners with 3 Na and 3 In (In–S–In 121 to 123°).", "The magnetic order is undecided, since the lowest states are too close to rank with confidence. The spins lie 7.8 Å or more apart and hardly couple, so they would be paramagnetic at all but the lowest temperatures.", "Any gap is under 0.05 eV. Its Fermi level lies about 0.9 eV above a gap of about 0.9 eV, with 2 electrons between them for every 28 atoms."]}, "run_times": {"relaxation_and_ground_state": ["The learned potential PET-MAD, first guess at the structure, which DFT may not use (14 atoms): 11 s on 4 vCPUs (AMD EPYC).", "r²SCAN+rVV10 single point, 3 runs (14 atoms): from 7 s (98 k-points, light settings) to 9 s (3×3×3 k-mesh, spin-polarised) on 4 vCPUs (AMD EPYC), summing to 24 s.", "r²SCAN+rVV10 single point, 13 runs (spin-polarised): from 9 s (14 atoms, 98 k-points, light settings) to 47 s (28 atoms, 25 k-points, light settings) on 16 vCPUs, summing to 5.1 min.", "r²SCAN+rVV10 relaxation (14 atoms, 5×5×5 k-mesh, spin-polarised, 8 steps): 34 s on 16 vCPUs (Intel Xeon).", "r²SCAN+rVV10 single point with band energies (28 atoms, 200 k-points, bands at 48 k-points, spin-polarised): 2.6 min on 16 vCPUs (Intel Xeon).", "Together these used 2.3 vCPU-hours."]}}